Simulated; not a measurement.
{"film": "amorphous In–Zn oxide (In:Zn = 2:1)", "defect": "an oxygen vacancy", "series": "Oxygen vacancies in amorphous In–Zn oxide (In:Zn = 2:1), from site to site", "method": "Plane-wave PAW DFT in our DFT code, at the one k-point (¼, ¼, ¼) and at the film's own fixed lattice. r²SCAN found the structures, with the middle of a smooth cutoff at 330 eV in the searches and then at 540 eV. HSE06, DD-PBE0 and HISS are single points at those structures, at 510 eV. DD-PBE0 has 1/ε∞ = 0.246 of exact exchange, by the film's calculated ε∞, and HISS is a double range-separated hybrid. An even number of electrons was relaxed without spin, and then tested for a lower magnetic state in r²SCAN, but in the hybrids only at saddles with a narrow gap. \"HSE06, relaxed\" is no single point, but has each structure converged again in HSE06. At each charge DFT relaxed starting structures about the site, and for a full shell that stayed there a learned potential proposed more. The lowest form at the site was taken, which needn't be the lowest in the cell. Where hops were searched, it then settled, step by step, into any lower minimum that it reaches with its electrons kept, either over less than 0.2 eV or, if that minimum is no hop away, by a way no higher than its lowest hop. Values are for the settled form unless they say otherwise. A vacancy lies at that O site of the perfect film which is left over when all O are matched to those by the least movement, so it can move while trapped electrons stay on some of the same metals. An ionised one often settles at another site, and its main level then includes that move. Annealing, which wasn't done, would let an ionised one find lower sites and the glass close up further about it, and so raise its levels. A formation energy has the Fermi level at the conduction edge, counts O from ½O₂ and H from ½H₂ at rest, and has Kumagai and Oba's correction for a charge's images. A level (q/q′) is the Fermi level at which those charges tie. Levels are counted from the same method's conduction edge in the perfect cell, with its atoms at rest, so a negative one is in the gap and a positive one in the band. That edge is at Γ, from a 2×2×2 mesh. Electrons that spread over more than a quarter of the atoms are the band's, and give no value. Atoms' shares and charges, lengths and harmonic wavenumbers are r²SCAN's. A free energy adds the ideal gas and three modes for each atom that comes or goes, and no other change in the film's vibrations or edges. To see whether the glass itself had relaxed, each full shell's form was undone, with any missing O put back in the best of up to 25 holes. A form one hop away wasn't, and may include such a gain. It's the end of one of the lowest few hops, and others may end lower. In, Ga and Zn count as bonded to O within 2.65, 2.35 and 2.5 Å, and to H within 2.45, 2.2 and 2.25. A bond to O is broken or made if it passes that by 0.15 Å on both sides. Coordinates are in Å from the O, the vacant site, the H or the middle of two H.", "film's_making": "The film is modelled by 8 cubic, periodic and stoichiometric cells of 168 atoms, with no surface and no hydrogen of their own. A learned potential cooled each from a melt, at 30 K/ps from 1,900 to 700 K, at no pressure. Most compositions were cooled more slowly, but those like this one then tend to crystallise. r²SCAN relaxed the cells to zero pressure, though a cube keeps a shear stress of about 1 GPa, and aged them: it put a vacancy (neutral, and +2) or a proton at each O, or a hydride beside each metal atom, relaxed, undid that and relaxed again, and kept any form that was over 0.04 eV lower with no O–O or metal–metal bond. A wider search can still find lower ones. A sputtered or ALD film isn't made so, and its structure may differ.", "known_errors": "At 34 sites r²SCAN's search was repeated with twice the effort and another seed. Of their 60 forms, 49 kept their energy within 0.05 eV. Seven came out lower, by up to 0.4 eV (about 30% of r²SCAN's gap), and four higher, by up to 0.75. Forms in five compositions were relaxed again in cells eight times as large, in r²SCAN at the lower cutoff and with no new search. Some bare vacancies then gave their electrons to the band, and fell by 0.4 to 1.5 eV (30% of r²SCAN's gap or more), so the small cell can hold forms that a film wouldn't. They were all three neutral ones whose filled level lay within 0.3 eV of the conduction edge, three of 13 from there to 0.7, and seven of nine at +1 within 0.6, but none of 13 deeper forms. With electrons kept at the defect, 39 levels moved by 0.05 eV (root mean square; 4% of that gap), and 81 formation energies by 0.06, but 20 others, in which more than five atoms move over 0.5 Å, by 0.18 (15%). At the same structures, 16 r²SCAN levels differed in VASP by 0.04 eV, and 40 formation energies by 0.07 (root mean squares; 3 and 5% of the gap). From each method's conduction edge, 29 levels lay on average 0.57 eV higher in r²SCAN than in the RPA with G₀W₀'s edge, and 0.40 higher in HSE06 (19 and 14% of G₀W₀'s gap). DD-PBE0's and HISS's differed from the RPA's by 2 and 5% of it (root mean squares), though their gaps are 17% wider. Where the ionised vacancy barely stays at its site, how far it settles depends on the search. ", "lab_check": "We found no measured thermodynamic level or formation energy of this defect in an amorphous film, so those and their trends with composition are unchecked. In crystalline ZnO, each method makes the vacancy deep, with no stable +1 charge, as is observed. Its filled level's depth there was 32% (1.0 eV) less than its absorption peak's energy in HSE06, which misses our bar of 0.8 eV, and 9 to 11% less in DD-PBE0 and HISS. With no bar set, 53 neutral vacancies' filled levels in amorphous InGaZnO₄ were compared with the mean optical depths of states in two sorts of transistor, which were put down to vacancies only by comparison with DFT. On average HSE06's were 17 and 31% too shallow, DD-PBE0's 36 and 13% too deep, and HISS's within 15%. HSE06's gap of amorphous InGaZnO₄ is 21% under measured ones, and DD-PBE0's and HISS's are 8 to 9% over.", "cell": {"atoms": "In48 Zn24 O96", "side_Å": 12.98, "film's_density_g/cm³": 6.48}, "site": "cell 5, site 96 (In4), an O that was chosen at random, apart from its cell's others", "that_O_in_the_perfect_film": {"its_metals_(and_how_many_O_each_has)": "In at 2.11 Å (5 O), In at 2.22 Å (6 O), In at 2.26 Å (6 O), In at 2.26 Å (6 O)", "Bader_charge_e": -1.28, "electron's_potential_energy_over_the_mean_at_O_eV": 0.47, "atoms_within_3.5_Å_xyz": "O 0.00 0.00 0.00; In -0.28 1.47 -1.50; In -2.08 -0.77 0.00; In 1.94 -1.04 0.49; In -0.13 0.80 2.11; O 0.81 -1.30 2.30; O 2.01 0.92 1.67; O -2.36 1.25 -0.80; O -2.22 0.39 1.88; O -1.25 -2.51 0.91; O 0.62 0.17 -2.95; O 1.29 -2.65 -0.96; O 0.83 2.98 -0.70; O -1.70 -1.84 -2.00; Zn -0.56 -3.15 -0.97; O 3.22 -0.59 -1.20"}, "cell's_gap_eV": {"r²SCAN": 0.92, "HSE06": 1.98, "DD-PBE0": 2.63, "HISS": 2.87, "HSE06, relaxed": 2.05}, "calculated_static_permittivity_in_the_correction": 14.2, "charges": [{"charge": "+2", "starting_structures": "27, of which 1 went to another place or bonding", "film's_change": {"furthest_move": "O by 0.93 Å", "move_over_0.5_Å": "2 O and 1 In", "bonds_broken": "1 In–O", "bonds_made": "2 In–O"}, "atoms_within_3.5_Å_xyz": "In 0.13 0.83 2.19; O -1.78 0.60 1.50; In -2.25 -0.84 -0.10; In -0.40 1.71 -1.74; O 2.09 0.74 1.39; O 0.91 -1.32 2.25; O -2.31 1.13 -1.01; In 2.33 -1.39 0.63; O -1.26 -2.41 0.90; O 0.59 0.21 -2.86; O 0.80 2.82 -0.58; O 1.26 -2.60 -0.90; O -1.69 -1.85 -1.98; Zn -0.57 -3.18 -0.95", "formation_energy_eV": {"r²SCAN": 1.79, "HSE06": 1.85, "DD-PBE0": 2.43, "HISS": 2.84, "HSE06, relaxed": 1.91}, "of_which_the_images'_correction_in_r²SCAN_eV": 0.39, "a_lower_form_one_hop_away": {"hop": "the vacancy moves", "barrier_in_r²SCAN_eV": 0.49, "formation_energy_eV": {"r²SCAN": 1.35, "HSE06": 1.41, "DD-PBE0": 2.0, "HISS": 2.4}}, "to_add_for_a_free_energy_eV": {"for its O, against 0.2 bar of O₂": {"100 °C": -0.39}}}, {"charge": "+1", "starting_structures": "1, of which 1 gave electrons to the conduction band", "no_form": "r²SCAN found none here, and the hybrids weren't tried."}, {"charge": "0", "starting_structures": "59, of which 54 gave electrons to the conduction band and 5 went to another place or bonding", "no_form": "r²SCAN found none here, and the hybrids weren't tried."}], "level_(+2/0)_from_the_conduction_edge_eV": "None was found: in r²SCAN no starting structure held further electrons at the defect while that stayed at its site, so there it's a shallow donor.", "note_on_the_runs": "A run of rough relaxations has up to four, with the time of all and the steps of the longest.", "run_times": ["rough r²SCAN relaxations of a search, in our DFT code, 25 runs (167 to 168 atoms): 60 to 1,763 s each on 4 vCPUs (AMD EPYC, Intel Xeon).", "relaxations with a learned potential, and not DFT (167 atoms): 8 s on one shared H100.", "r²SCAN relaxation and single point, in our DFT code, 3 runs (167 to 168 atoms): 151 to 214 s each on 8 vCPUs (AMD EPYC).", "single points in HSE06, DD-PBE0, HISS, with the search for lower states, in our DFT code, 2 runs (167 to 168 atoms): 37 s each on one H200.", "HSE06 relaxation and single point, in our DFT code, 2 runs (167 to 168 atoms): 19 to 25 s each on one H200.", "rough r²SCAN relaxations of a search, in our DFT code (167 atoms): 61 s on 8 vCPUs (AMD EPYC).", "the molecule O₂ in each method, in our DFT code (2 atoms): 246 s on 8 vCPUs (AMD EPYC).", "r²SCAN force constants by finite differences, in our DFT code (168 atoms): 308 s on 8 vCPUs (Intel Xeon).", "single points in r²SCAN, HSE06, DD-PBE0, HISS, with the search for lower states, in our DFT code (168 atoms): 121 s on one H200.", "single points in HSE06, with the search for lower states, in our DFT code (168 atoms): 36 s on one H200."]}